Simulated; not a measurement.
{"material": "NiAl(110) on HfC(110) (rock salt structure)", "family": "metal films on conducting carbides and nitrides", "design": {"metal": "NiAl(110)", "substrate": "HfC(110)"}, "interface": "NiAl(110) on HfC(110) (rock salt structure)", "metal_structure": "caesium chloride", "model": "A clean film on a clean face, at 0 K. It is strained to a common cell with at least six of its atoms to a layer, and never to a smaller one or a multiple of that, even where the two lattices match, so it usually meets the face at many different sites. The work of adhesion is the work to part them, or twice the metal's surface energy if that is less. The contact angle follows from it by the Young–Dupré equation.", "method": "r²SCAN+rVV10 with PAW at 450 eV, in the DFT code. The learned potential PET-MAD searched for the face's reconstruction and the film's placing, and DFT relaxed the lowest that it found, with the ceramic's lower half held and the film's outer layers rigid. There is no dipole correction. The ceramic's surface energy is that of the lowest reconstruction that PET-MAD found in short searches of the face's smallest cell and of larger ones, by r²SCAN+rVV10, with its own PAW datasets and a smooth cutoff centred on 390 eV. It was relaxed on the slab's top, and the underside's share was taken off, so that the value is for a slab with it on both faces. A longer search might lower it. Each material's crystal, the ceramic's surface energy, the metal's and an insulator's band edges were calculated once beforehand, and aren't among this design's timed runs. The crystals and edges are from the DFT code, and a surface energy whose method isn't given above is from the DFT code.", "check_against_measurements": {"summary": "The work of adhesion was compared with published wetting, mostly read at second hand (Samsonov 1980, Xiao 1996, Nicholas 1998, Frage 2002, and others). Nearly all is of liquid drops, whose works were divided by 0.78, the median ratio of the liquids' measured tensions to the calculated surface energies. Only six pairs on these crystals were scored, too few for a verdict. Changes between Ag, Cu, Co and Ni on TiN were 0.89 J/m² off, against 1.68 for predicting none. The one change of substrate was 2.7 J/m² off, against a single doubtful angle for Co on ZrN, so the least change is supported only for a change of metal. On TiN and TiC, Ag, Cu, Co and Sn came out 0.5 to 1.2 J/m² too high. Pairs that reacted in the laboratory or were disputed were left out, though some are allowed here, such as Co on TiC. The angle was not scored, and the height is unchecked. Those six are all on the rock salt structure. Two that were found later, Cu on Mo₂C and Ag on Ti₂SnC, were missed by 0.1 and 0.2 J/m². The second was calculated to wet fully, so its value is just twice silver's surface energy. The other structures are unchecked, as are films of Sb, Bi and compounds.", "properties": {"work of adhesion": {"bar": "missed, with an error in a change of 1.30 J/m² where at most 0.45 was allowed, on 4 independent changes where 8 were needed", "least_change_taken_as_resolved": "1.5 J/m²"}}}, "warnings": ["The film is perfectly ordered, and none of its elements is let gather at a face. Its contact angle is only formal."], "caution": "Some of these results are doubtful; see the notes after them.", "work_of_adhesion_J_per_m2": null, "work_to_part_J_per_m2": null, "work_to_part_before_sides_relax_J_per_m2": null, "work_to_part_by_PET_MAD_J_per_m2": null, "given_back_as_sides_relax_J_per_m2": null, "contact_angle_degrees": null, "metal_surface_energy_J_per_m2": 2.0, "ceramic_surface_energy_mean_of_both_faces_J_per_m2": 3.9, "first_layer_above_highest_ceramic_atom_angstrom": 2.07, "first_layer_to_nearest_ceramic_atom": {"Al–C": {"least_angstrom": 2.07, "mean_angstrom": 2.75, "film_atoms": 4, "film_atoms_near_the_least": 2, "near_means_within_angstrom": 0.35}, "Al–Hf": {"least_angstrom": 2.71, "mean_angstrom": 2.93, "film_atoms": 4, "film_atoms_near_the_least": 2, "near_means_within_angstrom": 0.35}, "Ni–C": {"least_angstrom": 1.91, "mean_angstrom": 2.75, "film_atoms": 4, "film_atoms_near_the_least": 2, "near_means_within_angstrom": 0.35}, "Ni–Hf": {"least_angstrom": 2.56, "mean_angstrom": 2.83, "film_atoms": 4, "film_atoms_near_the_least": 2, "near_means_within_angstrom": 0.35}}, "in_the_top_angstrom_of_a_cell_of_the_bare_face": "1 C and 1 Hf, for the reconstruction under the film", "area_angstrom2": 45.5, "film_principal_strains": [-0.0076, -0.0076], "angle_as_laid_between_film_shortest_in_plane_bond_and_face_shortest_repeat_degrees": 0.0, "k_mesh": [5, 3, 1], "crystals": ["NiAl is indexed in Pm-3m, with a = 2.857 Å, as DFT relaxed it. It started from the Crystallography Open Database's entry 9008802, which PET-MAD relaxed first."], "structure_relaxed_by_PET_MAD": {"cell_angstrom": [[3.274, 4.63, 0.0], [-6.548, 4.63, 0.0], [0.0, 0.0, 25.854]], "elements": ["C", "C", "C", "Hf", "Hf", "Hf", "C", "C", "C", "Hf", "Hf", "Hf", "C", "C", "C", "Hf", "Hf", "Hf", "C", "C", "C", "Hf", "Hf", "Hf", "C", "C", "C", "Hf", "Hf", "Hf", "Al", "Al", "Al", "Al", "Ni", "Ni", "Ni", "Ni", "Al", "Al", "Al", "Al", "Ni", "Ni", "Ni", "Ni", "Al", "Al", "Al", "Al", "Ni", "Ni", "Ni", "Ni", "Al", "Al", "Al", "Al", "Ni", "Ni", "Ni", "Ni"], "positions_angstrom": [[-3.274, 6.945, 5.5], [0.0, 2.315, 5.5], [0.0, 6.945, 5.5], [-3.274, 4.631, 5.58], [-0.0, 0.001, 5.58], [-0.0, 4.631, 5.58], [-1.638, 4.631, 7.022], [-4.912, 4.631, 7.022], [1.637, 4.631, 7.022], [-1.637, 6.946, 7.056], [1.637, 2.316, 7.056], [-1.637, 2.316, 7.056], [-3.274, 6.945, 8.716], [-0.0, 2.315, 8.716], [-3.274, 2.315, 8.716], [-3.274, 4.63, 8.716], [0.0, 0.0, 8.716], [0.0, 4.63, 8.716], [-1.639, 4.628, 10.371], [-4.906, 4.623, 10.388], [1.628, 4.637, 10.389], [-1.648, 6.956, 10.385], [1.637, 2.316, 10.325], [-1.629, 2.305, 10.386], [-3.305, 6.943, 11.971], [0.032, 2.318, 11.976], [-0.004, 6.947, 12.009], [-3.24, 4.6, 11.869], [-0.002, 0.003, 11.909], [-0.04, 4.662, 11.869], [-0.821, 2.326, 13.866], [-4.158, 4.709, 14.424], [0.897, 4.548, 14.42], [-2.431, 6.932, 13.845], [-1.634, 4.631, 14.338], [1.638, 2.324, 13.103], [-3.261, 2.311, 13.975], [0.008, -0.01, 14.499], [-2.476, 3.443, 16.259], [0.843, 1.215, 16.322], [-0.79, 5.819, 16.256], [2.439, 3.417, 16.328], [-0.05, 3.485, 16.346], [-3.217, 5.777, 16.346], [-1.586, 1.187, 16.277], [-4.952, 3.444, 16.285], [-0.814, 2.314, 18.334], [-4.088, 4.629, 18.334], [0.823, 4.629, 18.334], [-2.451, 6.945, 18.334], [-1.633, 4.63, 18.334], [1.641, 2.314, 18.334], [-3.27, 2.314, 18.334], [0.004, -0.001, 18.334], [-2.452, 3.472, 20.354], [0.823, 1.157, 20.354], [-0.814, 5.787, 20.354], [2.46, 3.472, 20.354], [0.004, 3.472, 20.354], [-3.27, 5.787, 20.354], [-1.633, 1.157, 20.354], [-4.907, 3.472, 20.354]]}, "structure_relaxed_by_DFT": {"cell_angstrom": [[3.274, 4.63, 0.0], [-6.548, 4.63, 0.0], [0.0, 0.0, 25.854]], "elements": ["C", "C", "C", "Hf", "Hf", "Hf", "C", "C", "C", "Hf", "Hf", "Hf", "C", "C", "C", "Hf", "Hf", "Hf", "C", "C", "C", "Hf", "Hf", "Hf", "C", "C", "C", "Hf", "Hf", "Hf", "Al", "Al", "Al", "Al", "Ni", "Ni", "Ni", "Ni", "Al", "Al", "Al", "Al", "Ni", "Ni", "Ni", "Ni", "Al", "Al", "Al", "Al", "Ni", "Ni", "Ni", "Ni", "Al", "Al", "Al", "Al", "Ni", "Ni", "Ni", "Ni"], "positions_angstrom": [[-3.274, 6.945, 5.5], [0.0, 2.315, 5.5], [0.0, 6.945, 5.5], [-3.274, 4.631, 5.58], [-0.0, 0.001, 5.58], [-0.0, 4.631, 5.58], [-1.638, 4.631, 7.022], [-4.912, 4.631, 7.022], [1.637, 4.631, 7.022], [-1.637, 6.946, 7.056], [1.637, 2.316, 7.056], [-1.637, 2.316, 7.056], [-3.274, 6.945, 8.716], [0.0, 2.315, 8.716], [-3.274, 2.315, 8.716], [-3.274, 4.63, 8.716], [0.0, 0.0, 8.716], [0.0, 4.63, 8.716], [-1.635, 4.63, 10.363], [-4.907, 4.622, 10.382], [1.637, 4.637, 10.381], [-1.65, 6.958, 10.348], [1.638, 2.314, 10.336], [-1.621, 2.302, 10.347], [-3.283, 6.938, 11.962], [0.013, 2.32, 11.959], [0.002, 6.944, 11.972], [-3.233, 4.608, 11.868], [0.002, -0.002, 11.909], [-0.035, 4.652, 11.866], [-0.819, 2.339, 13.856], [-4.165, 4.709, 14.414], [0.892, 4.551, 14.414], [-2.467, 6.924, 13.876], [-1.636, 4.63, 14.312], [1.638, 2.3, 13.124], [-3.276, 2.316, 13.879], [0.001, 0.008, 14.469], [-2.49, 3.43, 16.202], [0.848, 1.221, 16.281], [-0.78, 5.83, 16.203], [2.432, 3.411, 16.279], [-0.072, 3.49, 16.312], [-3.196, 5.77, 16.311], [-1.578, 1.184, 16.263], [-4.966, 3.447, 16.262], [-0.814, 2.314, 18.286], [-4.088, 4.629, 18.286], [0.823, 4.629, 18.286], [-2.451, 6.944, 18.286], [-1.633, 4.629, 18.286], [1.642, 2.314, 18.286], [-3.27, 2.314, 18.286], [0.004, -0.001, 18.286], [-2.451, 3.472, 20.306], [0.823, 1.156, 20.306], [-0.814, 5.787, 20.306], [2.46, 3.472, 20.306], [0.004, 3.472, 20.306], [-3.27, 5.787, 20.306], [-1.632, 1.156, 20.306], [-4.907, 3.472, 20.306]]}, "notes_on_the_results": {"warnings": ["The first layer has been pulled out of shape. For 1 of its 4 Ni, the nearest atom of the film's other layers is 3.43 Å away, against 2.47 Å as it was laid. Parting the film just behind that layer wasn't calculated.", "The film wasn't laid on the reconstruction whose surface energy is given, but on a costlier one. On the lower one its height, its structure and any barrier could differ a good deal."], "why_null": "Values of work_of_adhesion_J_per_m2, work_to_part_J_per_m2, work_to_part_before_sides_relax_J_per_m2, work_to_part_by_PET_MAD_J_per_m2, given_back_as_sides_relax_J_per_m2 and contact_angle_degrees that aren't known to be sound are left out."}, "run_times": ["search of a film's placings with PET-MAD (62 atoms): 58 s on 16 vCPUs (AMD EPYC).", "r²SCAN+rVV10 relaxation of a slab, 5 runs (30 to 62 atoms): 26 to 377 s each on 16 vCPUs (AMD EPYC, Intel Xeon)."]}